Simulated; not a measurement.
{"formula": "CaMnCl6", "space_group": "C2", "property": "refractive index and optical absorption", "method": {"name": "r²SCAN+U+rVV10 by independent particles, moved to HSE06's gap, without excitons, local fields, phonons or spin–orbit coupling", "program": "dft", "known_error": "We have no test on magnets, and in our tests on 54 other crystals with direct gaps over 1.2 eV, it missed the refractive index measured below the gap by 3% on average."}, "notes": ["In a magnet one shift for all transitions is crude, and those within an ion's own shell, which colour many such crystals, are missing. Local fields would lower the index and the absorption most for light polarised perpendicular to its layers. In our tests on four layered semiconductors, that index less the one within the layers was 0.2 to 0.6 too high, so a large birefringence may be half the real one, and a small one many times too small or of the wrong sign.", "The onsets share the error of HSE06's gap. In our tests on 44 magnetic insulators of 3d metals, HSE06 missed the measured gap, mostly an edge of absorption, by 0.7 eV on average, and was usually too wide.", "Coordinates of k are in the reciprocal axes of the conventional cell.", "The remaining notes are on the crystal's structure and ground state.", "In our tests on five chlorides and bromides, the gap in r²SCAN with a U was up to 1.5 eV too narrow.", "r²SCAN+U+rVV10 can choose the wrong magnetic order, or give one to a crystal that really has none."], "caution": "The crystal's structure or ground state is in some doubt; see the notes after the results.", "values": {"refractive_index_at_long_wavelengths": 2.01, "electronic_permittivity": 4.04, "refractive_index_at_589_nm": 2.25, "refractive_index_at_589_nm_by_polarisation": {"at 41° from a": 2.23, "along b": 2.26, "at 20° from c": 2.27}, "birefringence_at_long_wavelengths": 0.02, "birefringence_at_589_nm": 0.031, "abbe_number": null, "onset_of_direct_absorption_at_1_per_μm_eV": 2.31, "onset_above_band_gap_eV": 0.37, "onset_of_direct_absorption_at_10_per_μm_eV": 2.64, "direct_absorption_at_589_nm_per_μm": 0, "efficiency_of_an_ideal_solar_cell_0.5_μm_thick_by_direct_absorption_percent": 13.4}, "structure": {"cell": {"a": 6.483, "b": 11.248, "c": 6.075, "beta": 111.13}, "sites": [["Ca", "2a", 0, 0, 0], ["Mn", "2a", 0, 0.3314, 0], ["Cl", "4c", 0.2242, 0.1899, 0.2448], ["Cl", "4c", 0.2183, 0.4767, 0.2406], ["Cl", "4c", 0.2138, 0.3274, 0.7722]], "relaxed_in": "r²SCAN+U+rVV10 (U = 1.7 eV on Mn)", "starting_structure": "a guess, made by putting other elements into another crystal's structure, and relaxing or resizing it with learned potentials"}, "ground_state": {"method": "r²SCAN+U+rVV10", "program": "dft", "energy_above_hull_meV_per_atom": 42, "magnetic_order": "ferromagnetic", "kind_of_order_is_decided_in_this_method": false}, "notes_on_the_results": {"notes": ["Every transition is moved up by 0.96 eV, which makes the least direct gap 2.22 eV, as in HSE06. The band gap in HSE06 is 1.94 eV, and without phonons nothing is absorbed between the two.", "The transition across r²SCAN+U+rVV10's least direct gap, at the zone-boundary point k = (0, 1, 0.5), is forbidden or nearly so: its Kane energy 2|p|²/m is under 0.01 eV. The first transition at that point whose mean Kane energy is 1 eV or more lies 2.29 eV higher.", "The polarisations' onsets lie close together: their spread, from where one reaches 1 per μm to where all do, is 0.08 eV.", "Up to 9 eV, the mean ε₂, smoothed by 0.1 eV, has peaks of 3.6 at 3.1 eV, 7.3 at 5.0 eV and 1.8 at 7.3 eV.", "The mean index rises by 0.2715 from 656 to 486 nm, for an Abbe number of 4.6, which doesn't count, since the crystal absorbs at or near those wavelengths.", "Sunlight (AM1.5G) offers 15.9 mA/cm² above the band gap of 1.94 eV, of which a film 500 nm thick on a mirror, with no reflection at its front, absorbs 8.9 by direct transitions. With only the radiative loss of a perfect absorber with that gap, a film's efficiency would be 13.4%.", "The remaining notes are on the crystal's structure and ground state.", "The magnetic order is undecided, since the lowest states are too close to rank with confidence.", "The gap depends on the order: in r²SCAN+U+rVV10 and on the same k-points, another state, with opposed spins and no net moment, has a gap that is 0.20 eV wider."]}, "run_times": {"this_property": ["HSE06 single point with band energies (8 atoms, 36 k-points, bands at 7 k-points, spin-polarised): 44 s on 16 vCPUs (Intel Xeon).", "r²SCAN+U+rVV10 single point with independent-particle optics (8 atoms, 192 k-points, 83 bands, k·p interpolation between the k-points, spin-polarised): 1.8 min on 16 vCPUs (Intel Xeon).", "r²SCAN+U+rVV10 single point with independent-particle optics (8 atoms, 192 k-points, 1 k-point for the optics, 23 empty bands, spin-polarised): 25 s on 16 vCPUs (AMD EPYC).", "Together these used 47 vCPU-minutes."]}}